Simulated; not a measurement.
{"formula": "La2Rh2In", "space_group": "P4/mbm", "property": "electric field gradients and quadrupole couplings", "method": {"name": "r²SCAN", "program": "dft", "known_error": "In our tests on 74 crystals, 83 quadrupole couplings of various elements lay typically 10% from the measured ones, and within 25% four times in five, though small ones can be far off."}, "notes": ["The gradients are for atoms at rest. Vzz is the tensor's principal value of largest size. A coupling is the size of eQVzz/h, for the isotope's tabulated quadrupole moment Q (Stone, IAEA, INDC(NDS)-0833, 2021).", "Spin–orbit coupling is left out, which can move the gradients at and beside In. In our tests it moved some heavy elements' by next to nothing, and Bi's in Bi₂Se₃ by over half."], "caution": "Some of these results are doubtful; see the notes after them.", "values": {"sites": {"La": {"Vzz_1e21_V_per_m2": -7.56, "asymmetry": 0.76, "isotope": "139La", "quadrupole_coupling_size_MHz": 37.7, "highest_NQR_line_MHz": 7.57}, "Rh": {"Vzz_1e21_V_per_m2": 9.34, "asymmetry": 0.39}, "In": {"Vzz_1e21_V_per_m2": 6.32, "asymmetry": 0.0, "Vzz_axis": "along c", "isotope": "115In", "quadrupole_coupling_size_MHz": 118, "highest_NQR_line_MHz": 19.7}}}, "structure": {"cell": {"a": 7.676, "c": 3.97}, "sites": [["La", "4g", 0.1704, 0.6704, 0], ["Rh", "4h", 0.3639, 0.8639, 0.5], ["In", "2b", 0, 0, 0.5]], "relaxed_in": "r²SCAN", "starting_structure": "a calculated one from the Materials Project"}, "ground_state": {"method": "r²SCAN", "program": "dft", "energy_above_hull_meV_per_atom": 37, "magnetic_order": "none"}, "notes_on_the_results": {"notes": ["By Löwdin's projections, In's p orbital along the axis of Vzz holds 0.68 electrons, and the two across it 0.71 each on average. These counts move charge from anions to cations, so they compare only between sites with like neighbours, and to about 0.03 electron. In our tests an imbalance of under 0.2 electron followed the gradient poorly.", "At La and Rh, a coarser mesh of k-points may change the gradient by up to a quarter, or by 0.04 × 10²¹ V/m² where it is small."]}, "run_times": {"this_property": ["r²SCAN single point with electric field gradients (10 atoms, 1,664 k-points): 11 s on 16 vCPUs (AMD EPYC).", "r²SCAN single point with electric field gradients (10 atoms, 784 k-points): 21 s on 4 vCPUs (AMD EPYC).", "r²SCAN single point (10 atoms, 400 k-points): 20 s on 4 vCPUs (AMD EPYC).", "Together these used 5.7 vCPU-minutes."]}}